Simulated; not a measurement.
{"formula": "Ba2MgHfSe5", "space_group": "Cmc2_1", "property": "electric field gradients and quadrupole couplings", "method": {"name": "r²SCAN+rVV10", "program": "dft", "known_error": "In our tests on 74 crystals, 83 quadrupole couplings of various elements lay typically 10% from the measured ones, and within 25% four times in five, though small ones can be far off."}, "notes": ["The gradients are for atoms at rest. Vzz is the tensor's principal value of largest size. A coupling is the size of eQVzz/h, for the isotope's tabulated quadrupole moment Q (Stone, IAEA, INDC(NDS)-0833, 2021). A site's number counts its element's sites in the structure's order.", "Spin–orbit coupling is left out, which can move the gradients at and beside Hf. In our tests it moved some heavy elements' by next to nothing, and Bi's in Bi₂Se₃ by over half.", "The remaining notes are on the crystal's structure and ground state.", "The gap in r²SCAN+rVV10 is typically 20 to 30% too narrow, by our tests.", "With spin–orbit coupling a gap in r²SCAN+rVV10 is usually too narrow, so it needn't be nearer the real one than the gap without."], "caution": "Some of these results are doubtful; see the notes after them.", "structure": {"cell": {"a": 4.162, "b": 18.431, "c": 13.273}, "sites": [["Ba", "4a", 0, 0.1082, 0], ["Ba", "4a", 0, 0.1298, 0.3763], ["Mg", "4a", 0, 0.443, 0.2364], ["Hf", "4a", 0, 0.2113, 0.6659], ["Se", "4a", 0, 0.0653, 0.629], ["Se", "4a", 0, 0.2828, 0.0333], ["Se", "4a", 0, 0.3051, 0.3032], ["Se", "4a", 0, 0.3513, 0.6833], ["Se", "4a", 0, 0.4979, 0.9041]], "relaxed_in": "r²SCAN+rVV10", "starting_structure": "a calculated one from the Alexandria database"}, "values": {"sites": {"Ba1": {"Vzz_1e21_V_per_m2": -11.3, "asymmetry": 0.61, "isotope": "137Ba", "quadrupole_coupling_size_MHz": 64.7, "highest_NQR_line_MHz": 34.3}, "Ba2": {"Vzz_1e21_V_per_m2": 3.74, "asymmetry": 0.96, "isotope": "137Ba", "quadrupole_coupling_size_MHz": 21.3, "highest_NQR_line_MHz": 12.2}, "Mg": {"Vzz_1e21_V_per_m2": 2.11, "asymmetry": 0.51, "Vzz_axis": "towards a neighbouring Se", "isotope": "25Mg", "quadrupole_coupling_size_MHz": 10.2, "highest_NQR_line_MHz": 2.91}, "Hf": {"Vzz_1e21_V_per_m2": -18.4, "asymmetry": 0.45, "isotope": "177Hf", "quadrupole_coupling_size_MHz": 1501, "highest_NQR_line_MHz": 315}, "Se1": {"Vzz_1e21_V_per_m2": 3.59, "asymmetry": 0.03}, "Se2": {"Vzz_1e21_V_per_m2": -11.3, "asymmetry": 0.84}, "Se3": {"Vzz_1e21_V_per_m2": 8.11, "asymmetry": 0.61}, "Se4": {"Vzz_1e21_V_per_m2": -3.38, "asymmetry": 0.58}, "Se5": {"Vzz_1e21_V_per_m2": 5.62, "asymmetry": 0.65}}}, "ground_state": {"method": "r²SCAN+rVV10", "program": "dft", "energy_above_hull_meV_per_atom": 45, "magnetic_order": "none"}, "notes_on_the_results": {"notes": ["Where the asymmetry is near 1, Vzz's sign and axis say little.", "The remaining notes are on the crystal's structure and ground state.", "The ground state's band edges weren't searched for again with spin–orbit coupling, so its gap with that may be too wide."]}, "run_times": {"this_property": ["r²SCAN+rVV10 single point with electric field gradients (18 atoms, 80 k-points): 32 s on 16 vCPUs (AMD EPYC)."]}}